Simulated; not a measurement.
{"formula": "Ni(IO3)2·4H2O", "space_group": "P2_1/c", "property": "orbital make-up of the electronic states", "method": {"name": "r²SCAN+rVV10, with Löwdin's projections of the states", "program": "our DFT code", "known_error": "In our tests on 61 crystals, our DFT code and VASP agreed within 0.05 eV on a centre and 1 point on a share nine times in ten, but another choice of orbitals often changes a share by 10 to 60% of itself, and typically moves a centre by 0.1 eV, or by 0.3 for an early metal's d and 0.7 for a metal's p."}, "notes": ["Our DFT code projects the states on free atoms' orbitals, made orthogonal by Löwdin's method, and our own script averages over energy, so counts and shares are approximate.", "A shell's centre is the mean energy of the middle 80% of its filled states, over all its element's atoms, and its marks are the means around their 10% and 90% points. Its count includes its share of the bonds, so a formally empty shell has one too.", "What a shell has below the lowest energy that is counted, as in the 2s bands of N, O and F, is left out, so its count can be short.", "Energies are from the valence-band top, and states are counted down to −12 eV. A shell may have gaps between its marks, so its centre is a mean and needn't be a level. Weight in a distant band can pull a mark far out, and the centre too.", "The shares of the highest filled and the lowest empty state are means over any states that are degenerate with them. Those within 0.3 eV can differ, since a flatter band nearby can outweigh that state.", "The rest of the states lies in shells that aren't named, such as most elements' outer s, or in no orbital, as between the atoms. Most metals' empty p shells aren't projected on, so their neighbours' counts and shares take in part of that weight.", "These states are calculated without spin–orbit coupling, which would split I 5p.", "The remaining notes are on the crystal's structure and ground state.", "Without a U, the gap in r²SCAN+rVV10 of a compound with moments on an open d shell can be several times too narrow.", "r²SCAN+rVV10 can choose the wrong magnetic order, or give one to a crystal that really has none."], "caution": "The crystal's structure or ground state is in some doubt; see the notes after the results.", "values": {"filled_shells": {"Ni 3d": {"electrons_per_atom": 8.2, "centre_eV": -1.15, "lower_mark_eV": -4.4, "upper_mark_eV": -0.1}, "H 1s": {"electrons_per_atom": 0.4, "centre_eV": -7.85, "lower_mark_eV": -8.7, "upper_mark_eV": -4.6}, "I 5p": {"electrons_per_atom": 2.2, "centre_eV": -5.85, "lower_mark_eV": -7.3, "upper_mark_eV": -3.0}, "O 2p": {"electrons_per_atom": 4.9, "centre_eV": -3.85, "lower_mark_eV": -7.7, "upper_mark_eV": -1.6}}, "shares_within_0.3_eV_of_the_valence_band_top_percent": {"Ni 3d": 73, "O 2p": 24, "I 5p": 1, "the rest": 2}, "shares_within_0.3_eV_of_the_conduction_band_bottom_percent": {"Ni 3d": 51, "I 5p": 22, "O 2p": 17, "H 1s": 1, "the rest": 9}, "shares_of_the_highest_filled_state_percent": {"Ni 3d": 84, "O 2p": 15, "the rest": 1}, "shares_of_the_lowest_empty_state_percent": {"I 5p": 36, "Ni 3d": 32, "O 2p": 20, "H 1s": 1, "the rest": 11}, "other_spins_edge_below_the_valence_band_top_eV": 0.14, "other_spins_edge_above_the_conduction_band_bottom_eV": 0.21, "top_and_bottom_have_opposite_spins": false}, "structure": {"cell": {"a": 8.178, "b": 6.336, "c": 8.384, "beta": 99.84}, "sites": [["Ni", "2a", 0, 0, 0], ["H", "4e", -0.0087, 0.1224, 0.6934], ["H", "4e", 0.1586, 0.0054, 0.7629], ["H", "4e", 0.2585, 0.1182, 0.2267], ["H", "4e", 0.2714, 0.2247, 0.0563], ["I", "4e", 0.3399, 0.6873, 0.033], ["O", "4e", 0.0706, 0.0937, 0.7935], ["O", "4e", 0.1147, 0.7169, 0.9803], ["O", "4e", 0.2349, 0.0977, 0.109], ["O", "4e", 0.3414, 0.0761, 0.4432], ["O", "4e", 0.3502, 0.6149, 0.2435]], "relaxed_in": "r²SCAN+rVV10", "starting_structure": "a measured one from the Crystallography Open Database"}, "ground_state": {"method": "r²SCAN+rVV10", "program": "our DFT code", "energy_above_hull_meV_per_atom": 0, "magnetic_order": "ferromagnetic", "kind_of_order_is_decided_in_this_method": false}, "notes_on_the_results": {"notes": ["The remaining notes are on the crystal's structure and ground state.", "Its volume ends 5% smaller than in the measured structure from which it began. The calculation leaves out thermal and zero-point expansion.", "The magnetic order is undecided, since the lowest states are too close to rank with confidence."]}, "run_times": {"this_property": ["Our DFT code, r²SCAN+rVV10 single point with density of states (42 atoms, 36 k-points, 441-point k-mesh for the density of states, spin-polarised): 1.7 min on 16 vCPUs (AMD EPYC)."]}}